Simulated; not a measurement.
{"formula": "HoAl3(BO3)4", "space_group": "R32", "property": "point defect", "of": {"defect": "Ho on Al's site"}, "method": {"name": "r²SCAN supercell at one k-point, searched from several starting structures in PBEsol, corrected for its size, and set against HSE06's band edges, with the 4f electrons of Ho held in the core, as many as Ho³⁺ has", "program": "VASP 6.6.1, with our DFT code for the band edges and the permittivity, and pydefect 0.10.1 for the correction", "known_error": "This sort of defect wasn't checked systematically, but donors' levels deeper than 0.1 eV were 0.4 eV from measured ones on average, and anion vacancies' 0.6 eV; any level at which the 4f shell of Ho gains or loses an electron is missing, and so is any charge that needs one; formation energies were 0.5 eV off for Schottky and Frenkel pairs, nearly all in halides, and a like calculation of neutral oxygen vacancies was 0.8 eV off."}, "notes": ["Charges from +2 to −2 were calculated, in a supercell of 120 atoms whose images lie 11.0 Å apart. There, at one mean-value k-point, away from Γ, VASP relaxed 18 defect structures with PBEsol, and then, with r²SCAN, the best at each charge that the defect held. A relaxation stops, often at its first step in the second functional, once it is predicted to gain under 4 meV more in the first or 8 meV in the second, and that gain is counted. One that runs out of steps may have up to 50 meV left. The size correction (after Kumagai and Oba) uses a static permittivity of 9.7 to 11.0 by axis.", "An electron that might trap itself beside it wasn't sought. Only the nearest neighbours are listed, so longer bonds may be left out.", "The remaining notes are on the crystal's structure and ground state.", "Ho is calculated as trivalent, with its 4f electrons held in the core, so their moment and levels are left out. Its PAW file is pslibrary's, regenerated with an added f projector that was set by agreement with VASP.", "The gap in r²SCAN is usually too narrow, but the 4f levels that are left out, above all Pr's and Tb's, can really lie inside a wide gap, and make the real one narrower still."], "caution": "Some of these results are doubtful; see the notes after them.", "structure": {"cell": {"a": 9.276, "c": 7.208}, "sites": [["Ho", "3a", 0, 0, 0], ["Al", "9d", 0.5556, 0, 0], ["B", "3b", 0, 0, 0.5], ["B", "9e", 0.4433, 0, 0.5], ["O", "9e", 0.5916, 0, 0.5], ["O", "9e", 0.8512, 0, 0.5], ["O", "18f", 0.033, 0.2164, 0.1872]], "relaxed_in": "r²SCAN", "starting_structure": "a measured one from the Crystallography Open Database"}, "values": {"stable_charges": null, "transition_levels": null, "formation_energy_with_fermi_level_at_valence_band_top_eV": null, "formation_energy_with_fermi_level_in_mid_gap_eV": null}, "ground_state": {"method": "r²SCAN", "program": "our DFT code", "energy_above_hull_meV_per_atom": 0, "magnetic_order_without_4f_moments": "none"}, "notes_on_the_results": {"notes": ["The band edges are HSE06's, by our DFT code, 7.5 eV apart. Aligned by the mean electrostatic potential, HSE06's valence-band top lies 0.92 eV below r²SCAN's, and its conduction-band bottom 0.28 eV above r²SCAN's, whose gap is 6.32 eV with the supercell's settings. The 4f electrons of Ho are held in the core, so any band edge, level or trapping that they would bring is left out. Unless it is said below, a deep level stays put while those edges move, so its depth changes by that edge's shift.", "The defect's levels aren't settled, since at a charge of +1 a run didn't finish or didn't settle.", "The study goes on without counting those runs of the defect, so none of the numbers below is settled. As the Fermi level rises through the gap, the defect's charge goes from +1 to 0, then −2. (+1/0) lies 1.02 eV above the valence-band top and 6.51 eV below the conduction-band bottom: its hole traps itself on a pair of O that were 2.36 Å apart. That comes from the closed shell's own orbital, counted from the band edge, which avoids the self-interaction that spreads such a carrier. This level moves with that edge, so HSE06's shift is no part of its depth. This study doesn't try the perfect crystal, which may trap a hole as deeply by itself. (0/−2) lies 6.55 eV above the valence-band top and 0.98 eV below the conduction-band bottom. It takes more than one electron at once (negative U), and there the charge −1 lies 0.39 eV higher.", "At a charge of 0, it has 6 O at 2.12 to 2.21 Å, where Al had 6 O at 1.86 to 1.93 Å. At a charge of −2, it has 6 O at 2.11 to 2.29 Å, where Al had 6 O at 1.86 to 1.93 Å, and lies 0.3 Å off the site. At a charge of +1 the defect has the trapped hole. It is shared by two O, which close from 2.36 to 2.22 Å and hold 57% and 25% of its orbital.", "Formation energy, not settled: 2.06 eV with the Fermi level in mid-gap (1.05 eV at the valence-band top and 0.10 eV at the conduction-band bottom), under the conditions of growth that favour the defect most, with chemical potentials, counted from the elements at 0 K, of −8.90 eV for Ho and −6.74 eV for Al, in equilibrium with solid HoBO₃ from the Materials Project. Under the conditions that favour it least, it costs 0.48 eV more.", "At a charge of −2 the defect can capture a hole from the valence-band top, which frees 6.15 eV. Its luminescence isn't settled, since its levels aren't, so these numbers are only for information. The atoms then move, by 3.5 amu^½ Å in mass-weighted distance, and give 2.37 eV to phonons, so the emission peaks at 3.79 eV. Of that relaxation, 0.40 eV is the correction for the cell's size, mostly for the ions' polarisation beyond it. The motion and its forces are only those within the cell. By the forces that set off that motion, the phonons' mean energy is 87 meV, and so the Huang–Rhys factor is 27. That makes the band 1.07 eV wide at half its height in the cold, and 1.10 eV at 300 K. The two states' parabolas cross 1.5 eV up, which is the classical barrier to capture without light. Any error in HSE06's gap passes into these energies. This capture is at the level (−1/−2), 6.15 eV above the valence-band top and 1.37 eV below the conduction-band bottom. That isn't among the levels above, since the state at a charge of −1 misses being stable by 0.39 eV where it comes nearest. In that state, with one unpaired electron and 55% of the atoms' spin on one Ho and one B, it has 6 O at 2.13 to 2.29 Å, where Al had 6 O at 1.86 to 1.93 Å, and lies 0.3 Å off the site.", "At a charge of +1 at least one starting structure didn't settle, or rearranged the whole cell, and is left out."]}, "run_times": {"this_property": ["Our DFT code, r²SCAN single point (20 atoms, 4×4×4 k-mesh): 17 s on 4 vCPUs (Intel Xeon).", "Our DFT code, HSE06 single point with band energies (20 atoms, 28 k-points, bands at 4 k-points): 47 s on 16 vCPUs (Intel Xeon).", "Our DFT code, r²SCAN single point with band energies (20 atoms, 100 k-points, bands at 4 k-points): 16 s on 4 vCPUs (Intel Xeon).", "Our DFT code, r²SCAN DFPT Γ-point phonons, permittivity and Born charges with their ground state (20 atoms, 4×4×4 k-mesh): 4.5 min on 16 vCPUs (AMD EPYC).", "pydefect, finite-size charge corrections, 25 runs: 2 to 7 s each on 4 vCPUs, summing to 71 s.", "Its runs, timed or not, include those on the perfect crystal, and any on an element, but not those behind its hull of competing phases."]}}